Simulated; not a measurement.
{"formula": "Ti3V2Si3", "space_group": "P6_3/mcm", "property": "magnetic moments under pressure", "method": {"name": "r²SCAN, from cells of slightly less and more volume with the shape and atoms relaxed, at 0 K", "program": "dft", "known_error": "In our tests of r²SCAN on three strongly magnetic metals, the net moment's fall with pressure was within 12% of the measured one in two of them, but three times too small in YFe₂, and in 29 crystals whose d ln m/d ln V was 1 or more, another meta-GGA found no magnetic order in half, and typically differed by a factor of two in the rest."}, "caution": "The crystal's structure or ground state is in some doubt; see the notes after the results.", "structure": {"cell": {"a": 7.318, "c": 4.929}, "sites": [["Ti", "6g", 0.2461, 0, 0.25], ["V", "4d", "1/3", "2/3", 0], ["Si", "6g", 0.6016, 0, 0.25]], "relaxed_in": "r²SCAN", "starting_structure": "a calculated one from the Materials Project"}, "values": {"log_moment_slope_with_log_volume": 5.89, "hydrostatic_bulk_modulus_GPa": 160}, "ground_state": {"method": "r²SCAN", "program": "dft", "energy_above_hull_meV_per_atom": 0, "magnetic_order": "antiferromagnetic"}, "notes_on_the_results": {"notes": ["With 2% less and more volume (steps of 0.02 in ln V), and the shape and atoms relaxed, in the same magnetic order, the pressure changes by +3.35 and −3.06 GPa, which is a bulk modulus of 160 GPa. Each 1% of volume changes a by 0.31% and c by 0.38%.", "The integral of the spin density's size, which is 0.28 μB per atom, changes by −11.94% when squeezed and by +11.62% when stretched, so d ln m/d ln V is 5.89.", "The remaining notes are on the crystal's structure and ground state.", "Only some starts reach its moments, and DFT often gives such a metal moments that the real one lacks, so this one's may not be real."]}, "run_times": {"this_property": ["r²SCAN relaxation in a fixed cell, 5 runs (16 atoms, 490 k-points, spin-polarised): from 29 s (2 steps) to 55 s (4 steps) on 16 vCPUs (AMD EPYC), summing to 3.4 min."]}}